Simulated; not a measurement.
{"capacitor": "A film of wurtzite AlN (0001), 8 cation planes thick, at the polar bulk's lattice, between IrAl(110) electrodes", "model": "It's a periodic stack at 0 K, which starts as one domain with abrupt, coherent interfaces, though the search may move their outermost anions. One slab of the electrode joins the film's top to the next image's bottom, which shorts the capacitor. The cell's area is 83.3 Å², each plane has 10 of the film's cations, and the electrodes are strained onto it. Unless a change is named, the film starts stoichiometric, in whole bilayers. Polarisation is counted from the flat, layered form's, so it points to the metal-polar face.", "method": "Plane-wave PAW DFT in VASP 6.6.1 at 520 eV, with 2 irreducible k-points, Gaussian smearing of 0.15 eV and no spin. For each face the learned potential PET-MAD proposed structures, from a basin-hopping search of the registry and the outermost atoms' places, at one orientation of the electrode. The whole stack's atoms and its third cell vector were then relaxed in r²SCAN+rVV10, with PET-MAD proposing the steps. Every other method is a single point on that structure. A barrier is the distance from the Fermi level to the film's band edge, extrapolated to its outermost cations along the straight line of the electrostatic potential at its middle's atoms, whose slope is the field. In a polar (001) fluorite that line is fitted with a tail from each face, which falls to 31% a plane, so its field is the one that the middle would have without the faces' distortions. r²SCAN+rVV10's edges are those of a crystal that repeats the film's middle, on a Γ-centred mesh and without spin–orbit coupling. Each other method's edges are those, moved by its difference from r²SCAN+rVV10 in the bulk. r²SCAN+rVV10, PBEsol, LDA and RPBE, whose gaps are too small, are each self-consistent in the whole stack, as is TASK, whose gap is wider. The values with HSE06's edges keep r²SCAN+rVV10's potential and Fermi level in the stack. The polarisation is the Berry phase of the crystal that repeats the middle, and the displacement field adds the electrons' response to the film's field, by PBEsol's optical permittivity. A layer's offset is null where it lacks a fifth or more of the bulk's anions. A contact is a pair within 1.2 times the sum of its covalent radii, and isn't a bond where anions lie between two metals.", "known_errors": "These ideal interfaces miss our marks against measured ones, which are rough, oxidised and full of defects. Our 52 barriers with HSE06's edges are a mean of 0.6 eV (28%) off, counting three that we couldn't calculate as wholly wrong, and their changes between electrodes 0.47 eV (94%), with 71% of signs right. In GaN the Fermi level always came out too near the valence band, by up to 1.2 eV. In our own tests, HSE06 in the whole stack differed from its edges alone by a mean of 0.15 eV, and by up to 0.7 (25%). An electrode twice as thick moved two stacks' barriers by up to 0.07 eV (3%), and Quantum ESPRESSO matched VASP's PBEsol barriers to a mean of 0.01 eV (under 1%). The barriers' changes on switching also miss our mark. Eight are a mean of 0.7 eV (130%) from measured ones, which is worse than guessing no change. SrRuO₃'s screening length on BaTiO₃ is 2.1 and 3.4 times two measured ones. An electrode twice as thick moved two stacks' changes by 0.05 eV (14 and 10%). Faces of nearly the same energy can have very different barriers, and the search can miss a lower one. Between HfO₂, Hf₀.₅Zr₀.₅O₂ and ZrO₂ on one electrode, beyond the usual shift between those films, 30% of the barriers differed by over 0.25 eV (14% of their mean), and the worst by 2.5 eV, which can reverse the change on switching. So such a difference may come from the face that was found, and not from the film or electrode.", "numerical_checks": "The relaxation took 8 DFT points, and left a largest force of 0.027 eV/Å. A single point with spin ended with no moment over 0.05 µB. A finer k-mesh moves PBEsol's barriers by up to 0.042 eV (1.0% of its gap), and the voltage across the film from 0.012 to -0.050 V.", "doubts": ["The electrode is strained by up to 5.8%.", "Some of these results are doubtful; see the notes after them."], "the_film's_bulk": {"lattice": "stress-free", "atoms_in_its_cell": 4, "that_cell's_r²SCAN+rVV10_edges_A": [3.101, 3.101, 4.968], "angles_deg": [90.0, 90.0, 120.0], "gaps_eV": {"r²SCAN+rVV10": 4.93, "PBEsol": 4.22, "LDA": 4.32, "RPBE": 4.34, "TASK": 6.01, "HSE06": 5.67}, "the_polar_phase's_r²SCAN+rVV10_polarisation_across_the_film_uC_per_cm2": 135.2, "its_PBEsol_optical_permittivity": 4.7}, "the_electrodes": {"crystal": "CsCl-type IrAl", "face": "IrAl(110)", "r²SCAN+rVV10_bulk_a_b_c_A": [2.99, 2.99, 2.99], "principal_strains_to_fit_the_film_percent": [5.8, 3.7], "atomic_planes": 5, "atoms_in_its_first_plane": {"Al": 6, "Ir": 6}}, "on_switching": {"about": "The downward state is the upward one inverted. Each polarity has its own lowest interfaces, so these include any change in their bonding or registry, which a real electrode may not follow. The effective screening length is ε₀ times the barrier's change over the displacement field's, and is negative where that bonding outweighs the imperfect screening.", "either_electrode": {"electron_barrier_with_the_polarisation_pointing_away_less_towards_it_eV": {"r²SCAN+rVV10": -0.04, "PBEsol": -0.01, "LDA": 0.02, "RPBE": -0.03, "TASK": -0.05, "the_methods_agree_in_sign": "too close to tell", "PBEsol_on_a_finer_k-mesh": 0.05}, "r²SCAN+rVV10_effective_screening_length_A": -0.001}}, "polarised_upwards": {"outcome": "It stays polar, with 100% of the bulk's polarisation across its middle.", "between_the_outermost_cation_planes_A": 17.43, "barriers_at_the_bottom_and_top_eV": {"HSE06's edges on r²SCAN+rVV10's line-up": {"for_electrons": [3.16, 3.2], "for_holes": [2.51, 2.47]}, "r²SCAN+rVV10": {"for_electrons": [3.07, 3.11], "for_holes": [1.86, 1.82]}, "PBEsol": {"for_electrons": [2.57, 2.58], "for_holes": [1.65, 1.64]}, "LDA": {"for_electrons": [2.68, 2.65], "for_holes": [1.65, 1.67]}, "RPBE": {"for_electrons": [2.65, 2.68], "for_holes": [1.69, 1.66]}, "TASK": {"for_electrons": [3.92, 3.96], "for_holes": [2.1, 2.05]}, "PBEsol_on_a_finer_k-mesh": {"for_electrons": [2.62, 2.56], "for_holes": [1.61, 1.66]}}, "upward_field_in_the_film_MV_per_cm": {"r²SCAN+rVV10": 0.2, "PBEsol": 0.1, "LDA": -0.1, "RPBE": 0.2, "TASK": 0.3}, "r²SCAN+rVV10_in_the_middle": {"upward_polarisation_of_its_structure_at_no_field_uC_per_cm2": 135.3, "upward_displacement_field_uC_per_cm2": 135.4, "strain_across_the_film_percent": 0.0}, "r²SCAN+rVV10_cation_planes_from_the_bottom": {"height_A": [0.0, 2.49, 4.97, 7.45, 9.94, 12.42, 14.91, 17.43], "cations'_offset_above_their_layer's_anions_A": [0.57, 0.59, 0.59, 0.59, 0.59, 0.59, 0.59, 0.62], "that_offset_in_the_bulk_A": [0.59, 0.59, 0.59, 0.59, 0.59, 0.59, 0.59, 0.59], "states_at_the_Fermi_level_per_eV_and_cation": [0.0043, 0.00053, 5e-05, 1e-05, 3.4e-05, 0.00028, 0.0035, 0.014], "cations'_mean_Bader_charge_e": [2.39, 2.4, 2.4, 2.4, 2.4, 2.4, 2.4, 2.27]}, "r²SCAN+rVV10_interfaces": {"bottom": {"outermost_cations_to_the_electrode's_first_plane_A": 2.6, "that_plane's_buckling_A": 0.48, "outermost_non-metals'_heights_beyond_those_cations_A": {"N": [0.5, 0.51, 0.54, 0.54, 0.56, 0.56, 0.58, 0.58, 0.64, 0.67]}, "contacts_from_the_film_to_the_electrode": [{"pair": "N–Al", "per_nm2": 7.2, "shortest_and_mean_A": [1.91, 1.96]}, {"pair": "N–Ir", "per_nm2": 4.8, "shortest_and_mean_A": [2.2, 2.23]}, {"pair": "Al–Al", "per_nm2": 4.8, "shortest_and_mean_A": [2.72, 2.78]}, {"pair": "Al–Ir", "per_nm2": 7.2, "shortest_and_mean_A": [2.78, 2.99]}], "Bader_charge_of_the_electrode's_nearer_half_e_per_nm2": 4.77, "outermost_non-metals'_mean_Bader_charges_e": {"N": -2.24}, "search": "Of 192 structures relaxed on PET-MAD, no other was distinct and low enough to try in DFT."}, "top": {"outermost_cations_to_the_electrode's_first_plane_A": 2.49, "that_plane's_buckling_A": 0.19, "outermost_non-metals'_heights_beyond_those_cations_A": {"N": [-0.73, -0.69, -0.66, -0.64, -0.63, -0.62, -0.6, -0.58, -0.56, -0.52]}, "contacts_from_the_film_to_the_electrode": [{"pair": "Al–Ir", "per_nm2": 12.0, "shortest_and_mean_A": [2.52, 2.79]}, {"pair": "Al–Al", "per_nm2": 4.8, "shortest_and_mean_A": [2.74, 2.8]}], "Bader_charge_of_the_electrode's_nearer_half_e_per_nm2": -5.19, "outermost_non-metals'_mean_Bader_charges_e": {"N": -2.39}, "search": "Of 192 structures relaxed on PET-MAD, no other was distinct and low enough to try in DFT."}}, "r²SCAN+rVV10_structure": {"formula": "N80Al110Ir30", "cell_A": [[0.0, 5.371, 0.0], [-15.503, 0.0, 0.0], [1.726, 2.042, 30.734]], "only_these_atoms_are_printed": "those from 0.7 Å inside the outermost cations' planes to 3.7 Å outside", "atoms_x_y_z_A": "Ir -3.03 5.05 -2.88; Ir -10.93 4.72 -2.86; Ir -8.66 3.27 -2.69; Ir -13.64 1.10 -2.68; Ir -0.30 3.34 -2.68; Ir -5.32 1.17 -2.66; Al -10.97 1.79 -2.51; Al -3.03 2.57 -2.48; Al -7.98 0.66 -2.47; Al -5.95 3.82 -2.47; Al -13.21 3.75 -2.40; Al -0.77 0.74 -2.40; N -3.08 3.43 -0.67; N -10.84 0.99 -0.64; N -7.78 0.87 -0.58; N -6.15 3.59 -0.58; N -12.45 3.61 -0.56; N -1.43 0.82 -0.56; N -9.28 3.61 -0.54; N -4.66 0.86 -0.54; N -13.92 0.89 -0.51; N -15.48 3.54 -0.50; Al -3.06 5.29 -0.11; Al -7.73 2.68 -0.05; Al -12.36 0.05 -0.02; Al -9.32 0.02 0.00; Al -6.20 5.36 0.00; Al -4.65 2.64 0.00; Al -1.49 2.62 0.00; Al -10.85 2.76 0.03; Al -13.95 2.65 0.06; Al -15.42 5.31 0.08; N -10.84 2.62 16.74; N -4.67 2.72 16.77; N -7.69 2.62 16.79; N -0.02 0.02 16.79; N -9.24 5.24 16.81; N -1.56 2.74 16.83; N -3.11 0.04 16.85; N -12.33 5.34 16.87; N -13.93 2.64 16.90; Al -4.71 0.93 17.27; Al -9.28 3.41 17.36; Al -6.20 3.65 17.38; Al -10.72 0.87 17.40; Al -15.48 3.62 17.41; Al -1.54 0.95 17.48; Al -3.14 3.59 17.48; Al -13.94 0.79 17.49; Al -7.74 0.83 17.50; Al -12.33 3.53 17.51; Ir -9.29 1.63 19.78; Ir -6.49 5.14 19.81; Ir -14.35 5.15 19.89; Al -14.29 2.46 19.92; Al -6.55 2.45 19.94; Ir -3.86 3.30 19.94; Al -9.15 4.29 19.95; Al -3.88 0.63 19.96; Al -11.81 0.66 19.96; Ir -11.80 3.39 19.96; Al -1.41 4.27 19.97; Ir -1.34 1.54 19.97"}}, "notes_on_the_results": {"doubts": ["In this stack, a finer k-mesh moves PBEsol's barriers by up to 0.042 eV (1.0% of its gap), and the voltage across the film from 0.012 to -0.050 V."]}, "run_times": ["r²SCAN+rVV10 relaxation of the film's bulk crystal in VASP (4 atoms): 126 s on 32 vCPUs (AMD EPYC).", "r²SCAN+rVV10, PBEsol, LDA, RPBE, TASK band edges of the film's bulk crystal in VASP (4 atoms): 22 s on 32 vCPUs (AMD EPYC).", "HSE06 band edges of the film's bulk crystal in VASP (4 atoms): 49 s on 32 vCPUs (AMD EPYC).", "r²SCAN+rVV10 Berry phases and PBEsol optical permittivity of the film's bulk crystal in VASP (4 atoms): 206 s on 32 vCPUs (Intel Xeon).", "r²SCAN+rVV10 relaxation of an electrode's bulk crystal in VASP (2 atoms): 121 s on 16 vCPUs (AMD EPYC).", "search for an interface's structure with the learned potential PET-MAD, 2 runs (140 atoms): 453 to 900 s each on 32 vCPUs (AMD EPYC).", "first relaxation of a capacitor with the learned potential PET-MAD (220 atoms): 25 s on 8 vCPUs (AMD EPYC).", "r²SCAN+rVV10 relaxation of a capacitor in VASP, with steps from PET-MAD (220 atoms): 4,299 s on 32 vCPUs (AMD EPYC).", "r²SCAN+rVV10 single point of a capacitor in VASP, with Bader charges by critic2 (220 atoms): 1,002 s on 32 vCPUs (AMD EPYC).", "PBEsol, LDA, RPBE single points of a capacitor in VASP (220 atoms): 1,006 s on 32 vCPUs (AMD EPYC).", "PBEsol single point of a capacitor in VASP (220 atoms): 613 s on 32 vCPUs (Intel Xeon).", "r²SCAN+rVV10 single point of a capacitor with spin in VASP (220 atoms): 1,271 s on 32 vCPUs (Intel Xeon).", "TASK single point of a capacitor in VASP (220 atoms): 946 s on 32 vCPUs (AMD EPYC).", "r²SCAN+rVV10 band edges and Berry phase of a crystal that repeats the film's middle in VASP (4 atoms): 39 s on 32 vCPUs (Intel Xeon)."]}